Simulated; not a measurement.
{"formula": "Ag8Sb5As3S16", "space_group": "P1", "property": "spin–orbit splittings at the band edges", "method": {"name": "r²SCAN with spin–orbit coupling", "program": "dft", "known_error": "In our tests on 11 semiconductors with no atom heavier than tellurium, r²SCAN's split-off energies were typically 5% under the measured ones (in Carrier and Wei, arXiv:cond-mat/0403409), while its gaps are usually too narrow, and its spin splittings have had only one test against measurement (Sakano et al., arXiv:1205.3005)."}, "notes": ["The bands, and so the gap, were made self-consistent with spin–orbit coupling, with no atom moved.", "Coordinates of k are in the reciprocal axes of the conventional cell.", "The remaining notes are on the crystal's structure and ground state.", "r²SCAN puts Cu's and Ag's filled d levels too high, so such a compound's gap is typically 0.6 to 1.1 eV too narrow, and can close."], "structure": {"cell": {"a": 5.925, "b": 8.681, "c": 13.781, "alpha": 96.22, "beta": 90.15, "gamma": 89.97}, "sites": [["Ag", "1a", 0, 0, 0], ["Ag", "1a", -0.0027, 0.5038, 0.4989], ["Ag", "1a", 0.0172, 0.0853, 0.6337], ["Ag", "1a", 0.4781, 0.0478, 0.7826], ["Ag", "1a", 0.4936, 0.1515, 0.4161], ["Ag", "1a", 0.4974, 0.6488, 0.9172], ["Ag", "1a", 0.5156, 0.5546, 0.2809], ["Ag", "1a", 0.9772, 0.5914, 0.1328], ["Sb", "1a", 0.0293, 0.8597, 0.349], ["Sb", "1a", 0.4705, 0.2886, 0.067], ["Sb", "1a", 0.52, 0.4036, 0.6672], ["Sb", "1a", 0.533, 0.789, 0.5579], ["Sb", "1a", 0.9651, 0.353, 0.8495], ["As", "1a", 0.009, 0.2482, 0.2551], ["As", "1a", 0.4857, 0.8982, 0.1586], ["As", "1a", 0.9848, 0.7446, 0.7561], ["S", "1a", 0.0523, 0.1457, 0.4016], ["S", "1a", 0.0843, 0.4948, 0.3134], ["S", "1a", 0.1078, 0.3803, 0.6563], ["S", "1a", 0.118, 0.8229, 0.5335], ["S", "1a", 0.3683, 0.7568, 0.7598], ["S", "1a", 0.3762, 0.3156, 0.8785], ["S", "1a", 0.4082, 0.6517, 0.0997], ["S", "1a", 0.4409, 0.003, 0.0134], ["S", "1a", 0.5532, 0.5035, 0.505], ["S", "1a", 0.5856, 0.1355, 0.5982], ["S", "1a", 0.6163, 0.824, 0.3759], ["S", "1a", 0.6241, 0.2621, 0.259], ["S", "1a", 0.8693, 0.883, 0.1542], ["S", "1a", 0.8796, 0.3242, 0.0372], ["S", "1a", 0.9096, 0.9909, 0.8161], ["S", "1a", 0.9386, 0.6391, 0.9012]], "relaxed_in": "r²SCAN", "starting_structure": "a calculated one from the Materials Project"}, "values": {"r²SCAN_gap_without_the_coupling_eV": 1.29, "r²SCAN_gap_with_the_coupling_eV": 1.27, "valence_top_at": "zone-boundary point k = (0.5, 0, 0)", "conduction_bottom_at": "near k = (0.41, −0.1, 0.32)", "valence_spin_splitting_meV": 0, "valence_spin_splitting_coefficient_α_eV_Å": "under 0.05", "conduction_spin_splitting_meV": 8}, "ground_state": {"method": "r²SCAN", "program": "dft", "energy_above_hull_meV_per_atom": 11, "magnetic_order": "none"}, "notes_on_the_results": {"notes": ["Without the coupling, neither edge is a threefold level that lies clear of the other bands, so no split-off energy is given.", "Spins at the valence edge: the band's two branches lie within 1 meV of each other. Near the zone-boundary point k = (0.5, 0, 0) they have no splitting that is linear in k, or one with a coefficient under 0.05 eV Å. The fit gives about 0.011, which is too small to be resolved here.", "Spins at the conduction edge: the band's two branches lie 8.0 meV apart. The edge lies 0.154 Å⁻¹ from the zone-boundary point k = (0.5, 0, −0.5), where time reversal makes them meet, and 124 meV lower than the band there. That is more than the splitting, so the edge has been moved by something else, and no linear coefficient describes it. Close to that point the band's branches part by 2αk, with α of 0.57 eV Å roughly along [1 −3 −1], 0.29 roughly along [1 0 0], and 0.10 at right angles to both, which doesn't count as the edge's."]}, "run_times": {"this_property": ["r²SCAN+SOC single point with band energies (32 atoms, 18 k-points, with a search for the band edges over many further k-points): 6.1 min on 16 vCPUs (AMD EPYC)."]}}